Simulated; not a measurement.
{"formula": "C18H10F2N2O4", "space_group": "P2_1/c", "property": "relaxed structure and formation energy", "method": {"name": "r²SCAN+rVV10", "program": "dft", "known_error": "On molecular and organic crystals with hydrogen in our tests, none with a Hubbard U, it put 14 formation energies 0.1 eV per atom below their measured enthalpies, and made volumes 5% too small, on average. Its competing phases and elements may have used any of our builds. Put on one zero, their energies agreed within 0.13 meV per atom in nine of ten, but about one magnetic run in fifty ended in another state."}, "notes": ["A learned potential took the relaxation's first steps, and DFT finished it. No distortion of lower symmetry was looked for, except any that an order of spins or orbitals brings, so the crystal may be unstable against one.", "The hull is built from a list of measured and predicted phases of these elements, in the same method. Most of those were relaxed by a learned potential and then loosely by DFT, which in a few left the potential's cell as it was.", "The formation energy leaves out zero-point energy, which matters with so much hydrogen.", "The cohesive energy is relative to free atoms, and not to free molecules.", "An organic compound can lie far above the hull and still keep, since its bonds change only over high barriers.", "The groups are judged by their atoms' distances, and leave out bonds to metals.", "A label such as C1 counts that element's sites, in the structure's order.", "The formation energy is relative to graphite, H₂ molecules, O₂ molecules, N₂ molecules and F₂ molecules.", "Our list of phases has no other structure of this formula, so none was compared."], "caution": "Some of these results are doubtful; see the notes after them.", "values": {"formation_energy_eV_per_atom": -0.264, "energy_above_hull_meV_per_atom": 324, "cohesive_energy_eV_per_atom": 5.4, "band_gap_eV": 1.09, "gap_is_direct": true, "least_direct_gap_eV": 1.09, "density_g_per_cm3": 1.71, "volume_Å3_per_atom": 9.63, "magnetic_order": "none", "covalent_groups_of_non_metals_per_formula_unit": {"C12H8N2": 1, "C6H2F2O4": 1}, "dimensions_of_bonding": 0, "is_polar": false, "nearest_neighbours_Å": {"H–O": 1.03, "C–H": 1.08, "C–O": 1.23, "C–F": 1.34, "C–N": 1.34}, "neighbours": {"C1 and C4": "1 N at 1.34 Å and 2 C at 1.42 to 1.44 Å", "C2, C3, C5 and C6": "1 H at 1.08 Å and 2 C at 1.36 to 1.42 Å (C–C–C 120 to 121°)", "C7 and C8": "1 O at 1.23 to 1.30 Å and 2 C at 1.36 to 1.51 Å", "C9": "1 F at 1.34 Å and 2 C at 1.36 and 1.43 Å", "H1, H2, H4 and H5": "1 C at 1.08 Å", "H3": "1 O at 1.03 Å, facing 1 N at 1.65 Å (O–H···N 153°)", "O1": "1 C at 1.23 Å", "O2": "1 H at 1.03 Å and 1 C at 1.30 Å", "N": "2 C at 1.34 Å (119° apart)", "F": "1 C at 1.34 Å"}, "lowest_mixture_of_other_formulas": [{"formula": "C", "share_of_atoms": 0.458}, {"formula": "NH4HCO3", "space_group": "Pccn", "share_of_atoms": 0.278, "formation_energy_eV_per_atom": -0.965, "structure_is_from": "the Materials Project"}, {"formula": "NH4HF2", "space_group": "Pmna", "share_of_atoms": 0.222, "formation_energy_eV_per_atom": -1.183, "structure_is_from": "the Materials Project"}, {"formula": "CO2", "space_group": "Pa-3", "share_of_atoms": 0.042, "formation_energy_eV_per_atom": -1.384, "structure_is_from": "the Materials Project"}], "energy_above_that_mixture_meV_per_atom": 324}, "measured": ["Measured at 293 K: a = 12.318 Å, b = 3.837 Å, c = 17.831 Å and β = 117.26° (Horiuchi et al., Journal of Materials Chemistry, 2009; COD 7200922). The relaxed volume is 7.4% smaller. In the measured cell, the relaxed fractional coordinates put every atom but H within 0.13 Å of its measured place, and every H within 0.19 Å. A measured place of H is often rough, above all where it was found with X-rays, which hardly see H and put it too near the atom that it is bonded to.", "Measured: volume 10.41 Å³/atom (293 K, diffraction)."], "structure": {"cell": {"a": 12.124, "b": 3.653, "c": 17.66, "beta": 117.52}, "sites": [["C", "4e", 0.0089, 0.164, 0.434], ["C", "4e", 0.0118, 0.1647, 0.8629], ["C", "4e", 0.0951, 0.6359, 0.7124], ["C", "4e", 0.1081, 0.5322, 0.0739], ["C", "4e", 0.2097, 0.7305, 0.2204], ["C", "4e", 0.217, 0.5709, 0.153], ["C", "4e", 0.3856, 0.1967, 0.9487], ["C", "4e", 0.4134, 0.0326, 0.0341], ["C", "4e", 0.477, 0.1456, 0.9194], ["H", "4e", 0.1002, 0.063, 0.8702], ["H", "4e", 0.094, 0.5069, 0.7672], ["H", "4e", 0.2502, 0.201, 0.0253], ["H", "4e", 0.2921, 0.7379, 0.781], ["H", "4e", 0.3045, 0.029, 0.6585], ["O", "4e", 0.2886, 0.1307, 0.4092], ["O", "4e", 0.3318, 0.062, 0.0622], ["N", "4e", 0.114, 0.1279, 0.5074], ["F", "4e", 0.4526, 0.2088, 0.3435]], "relaxed_in": "r²SCAN+rVV10", "before_relaxation": {"source": "a measured one from the Crystallography Open Database", "space_group": "P2_1/c", "cell": {"a": 12.318, "b": 3.837, "c": 17.831, "beta": 117.26}, "sites": [["C", "4e", 0.0074, 0.1623, 0.4348], ["C", "4e", 0.0092, 0.1685, 0.8646], ["C", "4e", 0.0964, 0.6327, 0.7086], ["C", "4e", 0.1063, 0.536, 0.0721], ["C", "4e", 0.2086, 0.7409, 0.2155], ["C", "4e", 0.2145, 0.5811, 0.1496], ["C", "4e", 0.3882, 0.1816, 0.9493], ["C", "4e", 0.4134, 0.0295, 0.0331], ["C", "4e", 0.4801, 0.1361, 0.9209], ["H", "4e", 0.0904, 0.094, 0.8702], ["H", "4e", 0.0927, 0.517, 0.7565], ["H", "4e", 0.256, 0.195, 0.024], ["H", "4e", 0.2821, 0.729, 0.7715], ["H", "4e", 0.2897, 0.004, 0.6525], ["O", "4e", 0.2931, 0.1598, 0.4088], ["O", "4e", 0.3306, 0.061, 0.06], ["N", "4e", 0.112, 0.1242, 0.5069], ["F", "4e", 0.4553, 0.2258, 0.3456]]}}, "notes_on_the_results": {"notes": ["Its volume ends 7% smaller than in the measured structure from which it began. The calculation leaves out thermal and zero-point expansion.", "The strongest bonds, judged by their lengths, form separate C₁₂H₈N₂ and C₆H₂O₄F₂ groups, and the shortest contact between those is H–N at 1.65 Å. Between atoms other than H it is O–N at 2.61 Å.", "No moments survive from a start with parallel spins.", "The band gap is direct, at the zone-boundary point k = (0.5, 0, 0). Here k is in the reciprocal axes of the conventional cell.", "In our tests on crystals of molecules, so narrow a gap in r²SCAN+rVV10 was typically 25 to 40% narrower than HSE06's, which may itself be too narrow."]}, "run_times": {"relaxation_and_ground_state": ["The learned potential PET-MAD, first guess at the structure, which DFT may not use (72 atoms): 53 s on 4 vCPUs (AMD EPYC).", "r²SCAN+rVV10 single point (72 atoms, 18 k-points, spin-polarised): 34 s on 16 vCPUs (Intel Xeon).", "r²SCAN+rVV10 relaxation, 3 runs (72 atoms): from 20 s (21 k-points, 2 steps) to 31 s (60 k-points, 2 steps) on 16 vCPUs, summing to 72 s.", "r²SCAN+rVV10 single point with band energies, 2 runs (72 atoms, 21 k-points): 30 s (bands at 28 k-points) and 31 s (bands at 48 k-points) on 16 vCPUs (Intel Xeon).", "Together these used 48 vCPU-minutes."]}}